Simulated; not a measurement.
{"formula": "BaSrSi4O4N4", "space_group": "P1", "property": "electric field gradients and quadrupole couplings", "method": {"name": "r²SCAN", "program": "dft", "known_error": "In our tests on 74 crystals, 83 quadrupole couplings of various elements lay typically 10% from the measured ones, and within 25% four times in five, though small ones can be far off."}, "notes": ["The gradients are for atoms at rest. Vzz is the tensor's principal value of largest size. A coupling is the size of eQVzz/h, for the isotope's tabulated quadrupole moment Q (Stone, IAEA, INDC(NDS)-0833, 2021). A site's number counts its element's sites in the structure's order.", "The remaining notes are on the crystal's structure and ground state.", "The gap in r²SCAN is typically 20 to 30% too narrow, by our tests."], "caution": "The crystal's structure or ground state is in some doubt; see the notes after the results.", "values": {"sites": {"Ba1": {"Vzz_1e21_V_per_m2": 11.8, "asymmetry": 0.41, "isotope": "137Ba", "quadrupole_coupling_size_MHz": 67.1, "highest_NQR_line_MHz": 34.5}, "Ba2": {"Vzz_1e21_V_per_m2": 11.4, "asymmetry": 0.72, "isotope": "137Ba", "quadrupole_coupling_size_MHz": 64.9, "highest_NQR_line_MHz": 35.2}, "Sr1": {"Vzz_1e21_V_per_m2": 7.56, "asymmetry": 0.57, "isotope": "87Sr", "quadrupole_coupling_size_MHz": 55.8, "highest_NQR_line_MHz": 9.05}, "Sr2": {"Vzz_1e21_V_per_m2": 7.69, "asymmetry": 0.47, "isotope": "87Sr", "quadrupole_coupling_size_MHz": 56.7, "highest_NQR_line_MHz": 9.28}, "Si1": {"Vzz_1e21_V_per_m2": -1.88, "asymmetry": 0.25}, "Si2": {"Vzz_1e21_V_per_m2": -2.21, "asymmetry": 0.4}, "Si3": {"Vzz_1e21_V_per_m2": -2.25, "asymmetry": 0.59}, "Si4": {"Vzz_1e21_V_per_m2": -1.92, "asymmetry": 0.09}, "Si5": {"Vzz_1e21_V_per_m2": -1.91, "asymmetry": 0.06}, "Si6": {"Vzz_1e21_V_per_m2": -2.32, "asymmetry": 0.6}, "Si7": {"Vzz_1e21_V_per_m2": -2.25, "asymmetry": 0.41}, "Si8": {"Vzz_1e21_V_per_m2": -1.85, "asymmetry": 0.16}, "O1": {"Vzz_1e21_V_per_m2": 3.46, "asymmetry": 0.21, "isotope": "17O", "quadrupole_coupling_size_MHz": 2.14, "highest_NQR_line_MHz": 0.637}, "O2": {"Vzz_1e21_V_per_m2": 3.63, "asymmetry": 0.45, "isotope": "17O", "quadrupole_coupling_size_MHz": 2.25, "highest_NQR_line_MHz": 0.65}, "O3": {"Vzz_1e21_V_per_m2": 3.87, "asymmetry": 0.32, "isotope": "17O", "quadrupole_coupling_size_MHz": 2.39, "highest_NQR_line_MHz": 0.704}, "O4": {"Vzz_1e21_V_per_m2": 3.28, "asymmetry": 0.21, "isotope": "17O", "quadrupole_coupling_size_MHz": 2.03, "highest_NQR_line_MHz": 0.604}, "O5": {"Vzz_1e21_V_per_m2": 3.05, "asymmetry": 0.29, "isotope": "17O", "quadrupole_coupling_size_MHz": 1.89, "highest_NQR_line_MHz": 0.557}, "O6": {"Vzz_1e21_V_per_m2": 3.83, "asymmetry": 0.24, "isotope": "17O", "quadrupole_coupling_size_MHz": 2.37, "highest_NQR_line_MHz": 0.704}, "O7": {"Vzz_1e21_V_per_m2": 3.55, "asymmetry": 0.47, "isotope": "17O", "quadrupole_coupling_size_MHz": 2.2, "highest_NQR_line_MHz": 0.633}, "O8": {"Vzz_1e21_V_per_m2": 3.23, "asymmetry": 0.31, "isotope": "17O", "quadrupole_coupling_size_MHz": 2.0, "highest_NQR_line_MHz": 0.589}, "N1": {"Vzz_1e21_V_per_m2": -3.69, "asymmetry": 0.19, "Vzz_axis": "at 84° to its shortest bond (to Si)", "isotope": "14N", "quadrupole_coupling_size_MHz": 1.82, "highest_NQR_line_MHz": 1.46}, "N2": {"Vzz_1e21_V_per_m2": -3.84, "asymmetry": 0.12, "Vzz_axis": "at 83° to its shortest bond (to Si)", "isotope": "14N", "quadrupole_coupling_size_MHz": 1.9, "highest_NQR_line_MHz": 1.48}, "N3": {"Vzz_1e21_V_per_m2": -3.61, "asymmetry": 0.15, "Vzz_axis": "at 85° to its shortest bond (to Si)", "isotope": "14N", "quadrupole_coupling_size_MHz": 1.78, "highest_NQR_line_MHz": 1.4}, "N4": {"Vzz_1e21_V_per_m2": -3.37, "asymmetry": 0.19, "Vzz_axis": "at 87° to its shortest bond (to Si)", "isotope": "14N", "quadrupole_coupling_size_MHz": 1.67, "highest_NQR_line_MHz": 1.33}, "N5": {"Vzz_1e21_V_per_m2": -4.08, "asymmetry": 0.13, "Vzz_axis": "at 84° to its shortest bond (to Si)", "isotope": "14N", "quadrupole_coupling_size_MHz": 2.02, "highest_NQR_line_MHz": 1.58}, "N6": {"Vzz_1e21_V_per_m2": -3.92, "asymmetry": 0.2, "Vzz_axis": "at 85° to its shortest bond (to Si)", "isotope": "14N", "quadrupole_coupling_size_MHz": 1.94, "highest_NQR_line_MHz": 1.55}, "N7": {"Vzz_1e21_V_per_m2": -3.33, "asymmetry": 0.16, "Vzz_axis": "at 89° to its shortest bond (to Si)", "isotope": "14N", "quadrupole_coupling_size_MHz": 1.65, "highest_NQR_line_MHz": 1.3}, "N8": {"Vzz_1e21_V_per_m2": -3.6, "asymmetry": 0.23, "Vzz_axis": "at 82° to its shortest bond (to Si)", "isotope": "14N", "quadrupole_coupling_size_MHz": 1.78, "highest_NQR_line_MHz": 1.43}}}, "structure": {"cell": {"a": 7.283, "b": 7.281, "c": 7.294, "alpha": 80.98, "beta": 81.03, "gamma": 82.16}, "sites": [["Ba", "1a", 0, 0, 0], ["Ba", "1a", 0.0081, 0.526, 0.8889], ["Sr", "1a", 0.4782, 0.4914, 1.0126], ["Sr", "1a", 0.5345, 1.0339, 0.8734], ["Si", "1a", 0.0693, 0.6303, 0.3527], ["Si", "1a", 0.1617, 0.2331, 0.3441], ["Si", "1a", 0.2897, 0.8587, 0.5498], ["Si", "1a", 0.3885, 0.4518, 0.5448], ["Si", "1a", 0.5637, 1.132, 0.3441], ["Si", "1a", 0.66, 0.7304, 0.3351], ["Si", "1a", 0.7842, 0.3558, 0.5467], ["Si", "1a", 0.8862, 0.9523, 0.5334], ["O", "1a", 0.1688, 0.6596, 0.139], ["O", "1a", 0.1863, 0.2227, 0.1225], ["O", "1a", 0.3134, 0.8455, 0.7685], ["O", "1a", 0.3607, 0.3574, 0.7606], ["O", "1a", 0.6469, 0.1699, 0.1257], ["O", "1a", 0.6762, 0.7088, 0.1154], ["O", "1a", 0.7935, 0.3254, 0.7691], ["O", "1a", 0.8452, 0.8632, 0.7496], ["N", "1a", -0.0079, 0.4109, 0.4105], ["N", "1a", 0.1082, 1.0255, 0.4835], ["N", "1a", 0.2238, 0.6466, 0.5089], ["N", "1a", 0.371, 0.2941, 0.3934], ["N", "1a", 0.4919, 0.91, 0.4003], ["N", "1a", 0.6081, 0.5276, 0.4828], ["N", "1a", 0.7266, 0.1476, 0.4898], ["N", "1a", 0.8725, 0.7932, 0.3818]], "relaxed_in": "r²SCAN", "starting_structure": "a calculated one from the Materials Project"}, "ground_state": {"method": "r²SCAN", "program": "dft", "energy_above_hull_meV_per_atom": 2, "magnetic_order": "none"}, "notes_on_the_results": {"notes": ["By Löwdin's projections, N2's p orbital along the axis of Vzz holds 1.69 electrons, and the two across it 1.47 each on average; N5's p orbital along the axis of Vzz holds 1.69 electrons, and the two across it 1.47 each on average; N6's p orbital along the axis of Vzz holds 1.69 electrons, and the two across it 1.47 each on average. These counts move charge from anions to cations, so they compare only between sites with like neighbours, and to about 0.03 electron. In our tests such counts followed large changes of a gradient, but not always those of about 10%.", "The remaining notes are on the crystal's structure and ground state.", "The crystal's relaxation moved far from the starting structure."]}, "run_times": {"this_property": ["r²SCAN single point with electric field gradients (28 atoms, 120 k-points): 30 s on 16 vCPUs (AMD EPYC).", "r²SCAN single point (28 atoms, 120 k-points): 46 s on 16 vCPUs (AMD EPYC).", "Together these used 20 vCPU-minutes."]}}